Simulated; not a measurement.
{"formula": "RuAs", "space_group": "Pnma", "property": "magnetic ground state among collinear orders", "method": {"name": "r²SCAN", "program": "dft", "known_error": "On metals with no moment on V to Ni or in an f shell in our tests, it told rightly whether a magnet has a net moment or is an antiferromagnet in 4 of 7, gave moments to 7 of 18 that have no magnetic order, and made weak magnets' moments several times too large."}, "notes": ["The moments are spins alone, and a site's is that within a sphere whose radius is about 0.4 of its atom's shortest bond.", "r²SCAN can give a metal moments that are too large, or that the real one lacks, and can choose the wrong order."], "caution": "Some of these results are doubtful; see the notes after them.", "values": {"magnetic_order": "antiferromagnetic", "kind_of_order_is_decided_in_this_method": true, "net_moment_μB_per_formula_unit": 0.0, "site_moments_μB": {"Ru": [0.32, -0.32]}, "list_of_orders": [{"order": "the ground state's order (spins opposed in none of the Ru–Ru pairs at 2.92 Å and all at 3.09 Å)", "energy_meV_per_magnetic_atom": -12.0}, {"order": "spins opposed in all of the Ru–Ru pairs at 2.92 Å and all at 3.09 Å", "energy_meV_per_magnetic_atom": -6.3}, {"order": "spins opposed in half of the Ru–Ru pairs at 2.92 Å and half at 3.09 Å", "energy_meV_per_magnetic_atom": -4.9}, {"order": "spins opposed in half of the Ru–Ru pairs at 2.92 Å and none at 3.09 Å", "energy_meV_per_magnetic_atom": -4.8}, {"order": "parallel spins", "energy_meV_per_magnetic_atom": 0}]}, "structure": {"cell": {"a": 5.734, "b": 3.344, "c": 6.347}, "sites": [["Ru", "4c", 0.0029, 0.25, 0.2044], ["As", "4c", 0.3036, 0.25, 0.9303]], "relaxed_in": "r²SCAN", "starting_structure": "a calculated one from the Materials Project"}, "ground_state": {"method": "r²SCAN", "program": "dft", "energy_above_hull_meV_per_atom": 32}, "notes_on_the_results": {"notes": ["By their coarse meshes of k-points, the list's energies can be several meV off.", "Spins are parallel out to 2.92 Å, and opposed in all of the Ru–Ru pairs at 3.09 Å and in none at 3.34 Å. The spins form alternating (001) layers, 3.2 Å apart.", "This is the lowest state found from 14 collinear starts. The list's distances and energies, per Ru, are from rougher runs with fewer k-points, on the structure relaxed from parallel spins. With the two compared states relaxed and with the full k-points, this state lies 12.9 meV per Ru below parallel spins. The list leaves out further states, from −3.7 up.", "The ground state leaves out spin–orbit coupling, which is strong on Ru, and can change or remove the moments, and with them the order and any gap."]}}